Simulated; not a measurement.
{"formula": "Mg2Cu2Ge", "space_group": "C2/c", "property": "orbital make-up of the electronic states", "method": {"name": "r²SCAN, with Löwdin's projections of the states", "program": "our DFT code", "known_error": "In our tests on 61 crystals, our DFT code and VASP agreed within 0.05 eV on a centre and 1 point on a share nine times in ten, but another choice of orbitals often changes a share by 10 to 60% of itself, and typically moves a centre by 0.1 eV, or by 0.3 for an early metal's d and 0.7 for a metal's p."}, "notes": ["Our DFT code projects the states on free atoms' orbitals, made orthogonal by Löwdin's method, and our own script averages over energy, so counts and shares are approximate.", "A shell's centre is the mean energy of the middle 80% of its filled states, over all its element's atoms, and its marks are the means around their 10% and 90% points. Its count includes its share of the bonds, so a formally empty shell has one too.", "Energies are from the Fermi level, and states are counted down to −12 eV, or −17 for Ge 4s and Ge 4p. A shell may have gaps between its marks, so its centre is a mean and needn't be a level. Weight in a distant band can pull a mark far out, and the centre too.", "Densities of states are of both spins, and are converged to about 5%, except beside narrow peaks and in dips. Those at the Fermi level are averaged over about 0.1 eV, so beside a steep edge they take in its tail."], "caution": "Some of these results are doubtful; see the notes after them.", "structure": {"cell": {"a": 8.827, "b": 5.764, "c": 6.662, "beta": 110.29}, "sites": [["Mg", "8f", 0.1669, 0.0838, 0.1522], ["Cu", "8f", 0.1079, 0.3437, 0.4551], ["Ge", "4e", 0, 0.6996, 0.25]], "relaxed_in": "r²SCAN", "starting_structure": "a calculated one from the Alexandria database"}, "values": {"filled_shells": {"Cu 3d": {"electrons_per_atom": 9.8, "centre_eV": -3.49, "lower_mark_eV": -4.3, "upper_mark_eV": -2.6}, "Ge 4s": {"electrons_per_atom": 1.7, "centre_eV": -8.99, "lower_mark_eV": -10.6, "upper_mark_eV": -3.0}, "Ge 4p": {"electrons_per_atom": 4.0, "centre_eV": -3.38, "lower_mark_eV": -6.1, "upper_mark_eV": -0.8}}, "states_at_the_fermi_level_per_eV_per_atom": 0.25, "mean_states_per_eV_per_atom_in_ranges_from_the_fermi_level": {"−1.5 to 0 eV": 0.31, "−0.3 to 0 eV": 0.23, "0 to 0.3 eV": 0.25, "0 to 1.5 eV": 0.25}, "shares_at_the_fermi_level_percent": {"Ge 4p": 31, "Cu 3d": 10, "Ge 4s": 3, "the rest": 55}, "states_at_the_fermi_level_per_eV_per_atom_of_its_element": {"Cu 3d": 0.064, "Ge 4s": 0.042, "Ge 4p": 0.38}}, "ground_state": {"method": "r²SCAN", "program": "our DFT code", "energy_above_hull_meV_per_atom": 95, "magnetic_order": "none"}, "notes_on_the_results": {"notes": ["Within 1.5 eV of the Fermi level the density of states, per eV and atom and averaged over about 0.1 eV, is highest (0.43) at the lower end of that range. Within 1.5 eV of the Fermi level it is lowest (0.21) at −0.30 eV.", "The rest of the states lies in shells that aren't named, such as most elements' outer s, or in no orbital, as between the atoms. At the Fermi level it is so large that the named shells are a poor description. Most metals' empty p shells aren't projected on, so their neighbours' counts and shares take in part of that weight."]}, "run_times": {"this_property": ["Our DFT code, r²SCAN single point with density of states (10 atoms, 384 k-points, 2,156-point k-mesh for the density of states): 38 s on 16 vCPUs (AMD EPYC)."]}}